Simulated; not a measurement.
{"property": "formation energy and charge levels of a defect in a 2D semiconductor or insulator", "host": "monolayer h-BN (honeycomb)", "formula": "BN", "defect": "Pd on a site of N", "symbol": "Pd_N", "series": ["Atoms on a site of N, in monolayer h-BN, with what is put in changing", "Monolayers with Pd on the site of an anion, with the host changing"], "method": "Plane-wave PAW DFT in our DFT code, on a free-standing monolayer that repeats only in its plane, with no symmetry and no vibrations. r²SCAN+rVV10 made 48 rough relaxations in a cell of 50 sites at one k-point, from different sites, remade bonds, random moves and net spins, and from the lowest neutral shapes among 120 relaxations in the learned potential PET-MAD and in another. r²SCAN+rVV10 relaxed the lowest few at each charge in the main cell of 162 sites at Γ, and HSE06, which has no dispersion here, relaxed the lowest few of those, and each charge's shape at the next. r²SCAN+rVV10 also tried HSE06's lowest. rev-vdW-DF2 relaxed only r²SCAN+rVV10's lowest, or failing that HSE06's. Each of these three functionals has its own lattice, which is held. Forces were brought under 0.025 eV/Å. The charges from −2 to +2 were tried. The screened hybrid is a single point on HSE06's structure. It is r²SCAN with a share of exact exchange that follows the sheet's calculated screening, from 18% at short range to 100% at long range. Spin–orbit coupling is only in the values that name it, which are single points with any moment along the normal. Each listed charge's lowest state in the main cell was tested by our DFT code's search for lower electronic states. A charged cell is corrected to a lone defect by our own form of the dielectric-slab correction (after Komsa and others, Phys. Rev. X 4, 031044), with r²SCAN+rVV10's static polarisabilities and the far atoms' potentials.", "lab_check_and_known_error": "This kind missed its lab check for levels, sites and ionisation energies, and passed it for the type of doping. The levels were measured by tunnelling in Mo and W dichalcogenides on substrates, while these sheets are free, and are themselves uncertain by 0.1 to 0.35 eV. With spin–orbit shifts added, HSE06's one-electron levels missed 21 measured depths by 0.30 eV on average (14% of the gap, against a mark of 10%), mostly by being shallower, and ordered 87% of clearly different pairs rightly. Its charge transition levels missed 12 by 0.29 eV (15%), the screened hybrid's by 0.27 (14%), and both ordered only 55% rightly. HSE06 had the measured type of doping in 24 of 26 cases, and the site, shape or spin in 10 of 14, some of them measured on thicker crystals, and two hosts' ionisation energies missed by 3% on average. Before doubtful measurements were set aside those were 25 of 29, 10 of 15 and, for three hosts, 6%. No formation energy was checked against a measurement. In r²SCAN+rVV10, and mostly in Mo and W dichalcogenides, a cell about twice as large moved formation energies and levels by 0.02 eV on average (under 1% of the mean energy or gap), though a shallow carrier's can move by 0.2. In that functional VASP repeated 49 formation energies to 0.02 eV on average (0.7% of their mean size), and 99 levels to under 0.01 eV (0.3% of the gap). In 59 cases from across this kind, a search with three times the starts found an HSE06 state that was over 0.1 eV lower (4% of a typical gap) at 10 of 195 charges, by up to 0.85 eV, though at none in a Mo or W dichalcogenide.", "definitions": "A defect counts as named while its guests stay near their sites and no other atom leaves its own by most of a bond. Other defects of the same atoms, such as swaps, weren't searched in full. Charge transition levels are thermodynamic, between the lowest shapes and spins found at each charge, and include the weakly screened energy of charging a sheet in vacuum. Of the band gaps, only the screened hybrid's and G₀W₀'s have that energy too, so a level just beyond another method's edge (a negative depth) can be inside a free sheet's gap. The screened hybrid's depths can be a few tenths of an eV too large, as its gap is mostly wider than G₀W₀'s and lacks spin–orbit coupling. A substrate or a dielectric would narrow the gap, and make donors and acceptors shallower. A carrier spreads over the cell if its mean weight on the outer half of the atoms is over 60% of that on all. A charge that is only such a carrier isn't counted, and a method that doesn't hold a charge has no value for its levels. A defect that is positive at mid-gap acts as a donor, and one that is negative as an acceptor, while a neutral one may still be a deep trap. There two charges are given where a level lies within 0.1 eV, and a neutral defect's spread carrier counts as given up. The screening length is 2π times the in-plane polarisability. One-electron levels are Kohn–Sham eigenvalues above that method's valence band, aligned by the far atoms with no charge correction. They're among the ten bands on either side of the last filled one, less those that spread over the cell. Without spin or spin–orbit coupling each holds two electrons. HSE06's solid reservoirs have r²SCAN+rVV10's cells, which are scaled to its own minimum unless they hold layers, chains or molecules. In a limit that is rich in one of the host's elements, the monolayer sets the other's, and no further compound is considered. A method in which the monolayer is unstable against its elements has no such limits. Heights count from the bent sheet, and nearest atoms are in Å from the defect's middle, with z along the normal. Moments are Hirshfeld's. A small v is a vacancy.", "notes": ["The bottom of this sheet's conduction band is a weakly bound state near the vacuum level, so depths from it are less sure.", "HSE06 suits metals poorly, so its formation energies that rest on metallic Pd are less sure, though the levels don't rest on that. In HSE06, r²SCAN+rVV10 and rev-vdW-DF2 that metal has a cohesion of about 3.0, 4.4 and 4.0 eV an atom.", "Pd_N(+1) bends or strains the whole cell, so its energy depends on the cell's size.", "At the charge +2, r²SCAN+rVV10 didn't hold a further hole at the defect.", "In r²SCAN+rVV10 the level to the charge -2 lies well inside the conduction band, and isn't listed."], "host_values": {"lattice_constants_Å": {"HSE06": [2.495], "r²SCAN+rVV10": [2.499], "rev-vdW-DF2": [2.509]}, "bonds_in_HSE06_Å": {"B–N": [1.44]}, "band_gap_eV": {"HSE06": 5.67, "screened hybrid": 7.72, "r²SCAN+rVV10": 5.21, "rev-vdW-DF2": 4.36, "r²SCAN+rVV10 with spin–orbit coupling": 5.21, "G₀W₀ from r²SCAN, on HSE06's structure": 7.34}, "valence_band_from_the_vacuum_eV": {"HSE06": -6.57, "screened hybrid": -7.85, "r²SCAN+rVV10": -6.04, "rev-vdW-DF2": -5.97, "r²SCAN+rVV10 with spin–orbit coupling": -6.04}, "static_screening_length_in_r²SCAN+rVV10_Å": 8.6, "formation_energy_eV_per_formula_unit": {"HSE06": -2.67, "r²SCAN+rVV10": -2.69, "rev-vdW-DF2": -2.55}}, "formation_energy_when_neutral_eV": {"from fcc Pd and N₂ gas": {"HSE06": 6.84, "r²SCAN+rVV10": 7.31, "rev-vdW-DF2": 6.92}, "on the two limits": "They are lower bounds, since a guest's own compounds with the host's elements may form first, which can raise them by several eV.", "B-rich, with Pd from fcc Pd": {"HSE06": 4.17, "r²SCAN+rVV10": 4.62, "rev-vdW-DF2": 4.37}, "N-rich, with Pd from fcc Pd": {"HSE06": 6.84, "r²SCAN+rVV10": 7.31, "rev-vdW-DF2": 6.92}}, "charge_with_the_Fermi_level_at_mid_gap": {"HSE06": "0", "screened hybrid": "0", "r²SCAN+rVV10": "0", "rev-vdW-DF2": "0"}, "charges_stable_within_the_gap": {"HSE06": [1, 0, -1], "screened hybrid": [1, 0, -1]}, "charge_transition_levels": [{"transition": "(+1/0)", "from_the_vacuum_eV": {"HSE06": -4.17, "screened hybrid": -4.25, "r²SCAN+rVV10": -4.25, "rev-vdW-DF2": -4.43, "r²SCAN+rVV10 with spin–orbit coupling": -4.25}, "above_the_valence_band_eV": {"HSE06": 2.4, "screened hybrid": 3.59, "r²SCAN+rVV10": 1.79, "rev-vdW-DF2": 1.54, "r²SCAN+rVV10 with spin–orbit coupling": 1.79}, "below_the_conduction_band_eV": {"HSE06": 3.27, "screened hybrid": 4.13, "r²SCAN+rVV10": 3.41, "rev-vdW-DF2": 2.82, "r²SCAN+rVV10 with spin–orbit coupling": 3.41}}, {"transition": "(0/-1)", "from_the_vacuum_eV": {"HSE06": -1.63, "screened hybrid": -1.5, "r²SCAN+rVV10": -1.57, "rev-vdW-DF2": -2.03, "r²SCAN+rVV10 with spin–orbit coupling": -1.57}, "above_the_valence_band_eV": {"HSE06": 4.94, "screened hybrid": 6.35, "r²SCAN+rVV10": 4.48, "rev-vdW-DF2": 3.94, "r²SCAN+rVV10 with spin–orbit coupling": 4.47}, "below_the_conduction_band_eV": {"HSE06": 0.73, "screened hybrid": 1.37, "r²SCAN+rVV10": 0.73, "rev-vdW-DF2": 0.42, "r²SCAN+rVV10 with spin–orbit coupling": 0.73}}], "agreement_of_the_methods": "HSE06, r²SCAN+rVV10 and rev-vdW-DF2 agree on the sign of the formation energy from the elements, and span 0.47 eV, or 6% of the largest. HSE06, screened hybrid, r²SCAN+rVV10 and rev-vdW-DF2 agree on its charge at mid-gap. From the vacuum, the 4 functionals' (+1/0) levels span 0.26 eV, or 5% of HSE06's gap. From the vacuum, the 4 functionals' (0/-1) levels span 0.53 eV, or 9% of HSE06's gap.", "states": [{"charge": 1, "method": "HSE06", "net_spin_μB": 0, "structure": "One Pd lies 1.43 Å along the normal from a site of N, with 3 B at 2.03 Å. The sheet bends by 0.6 Å across the cell.", "Bader_charges_e": ["Pd -0.48"], "one_electron_levels_in_the_gap_eV": {"HSE06": ["3.09: empty, 51% on Pd, 37% on B, 13% on N", "4.15 (×2): empty, 42% on B, 40% on Pd, 18% on N", "4.99: empty, 56% on B, 25% on Pd, 20% on N"], "r²SCAN+rVV10 with spin–orbit coupling": ["2.39 (×2): empty", "3.29 (×2): empty", "3.43 (×2): empty", "4.37 (×2): empty", "4.98 (×4): empty", "5.19 (×2): empty"]}, "charge_correction_eV": 0.94, "nearest_atoms": ["Pd 0.00 0.00 2.03", "B 1.37 0.79 0.77", "B 0.00 -1.58 0.77", "B -1.37 0.79 0.77", "N -1.26 2.18 0.53", "N 1.26 -2.18 0.53", "N 2.52 0.00 0.53", "N 1.26 2.18 0.53", "N -2.52 0.00 0.53", "N -1.26 -2.18 0.53", "B 2.51 -1.45 0.47", "B 0.00 2.90 0.47", "B -2.51 -1.45 0.47"]}, {"charge": 0, "method": "HSE06", "net_spin_μB": 1, "structure": "One Pd lies 1.52 Å along the normal from a site of N, with 3 B at 2.02 Å. The sheet bends by 0.5 Å across the cell.", "largest_moments_μB": ["Pd 0.52", "B 0.09", "B 0.09", "B 0.09"], "Bader_charges_e": ["Pd -0.81"], "one_electron_levels_in_the_gap_eV": {"HSE06": ["3.14: up, filled, 50% on Pd, 37% on B, 13% on N", "5.25 (×2): up, empty, 41% on B, 39% on Pd, 20% on N", "5.45: up, empty, 49% on B, 29% on Pd, 21% on N", "4.48: down, empty, 48% on B, 39% on Pd, 13% on N", "5.52 (×2): down, empty, 43% on B, 36% on Pd, 22% on N"], "r²SCAN+rVV10 with spin–orbit coupling": ["2.71: filled", "3.81: empty", "4.38: empty", "4.50: empty", "4.66: empty", "4.78: empty", "4.82: empty", "5.16: empty"]}, "nearest_atoms": ["Pd 0.00 0.00 1.99", "B 0.00 -1.50 0.64", "B -1.30 0.75 0.64", "B 1.30 0.75 0.64", "N -1.25 2.17 0.39", "N 1.25 -2.16 0.39", "N 2.50 0.00 0.39", "N 1.25 2.17 0.39", "N -2.50 0.00 0.39", "N -1.25 -2.16 0.39", "B 2.50 -1.44 0.33", "B 0.00 2.89 0.33", "B -2.50 -1.44 0.33"]}, {"charge": -1, "method": "HSE06", "net_spin_μB": 0, "structure": "One Pd lies 1.69 Å along the normal from a site of N, with 3 B at 2.06 Å. The sheet bends by 0.4 Å across the cell.", "Bader_charges_e": ["Pd -0.85"], "one_electron_levels_in_the_gap_eV": {"HSE06": ["0.08 (×2): filled, 44% on Pd, 42% on N, 14% on B", "0.42: filled, 86% on N, 14% on B", "0.59 (×2): filled, 64% on Pd, 28% on N, 8% on B", "1.21: filled, 65% on Pd, 21% on B, 14% on N", "4.01: filled, 49% on B, 37% on Pd, 14% on N"], "r²SCAN+rVV10 with spin–orbit coupling": ["0.11 (×2): filled", "0.16 (×2): filled", "0.40 (×2): filled", "0.71 (×2): filled", "0.96 (×2): filled", "1.34 (×2): filled", "3.72 (×2): filled"]}, "charge_correction_eV": 0.96, "nearest_atoms": ["Pd 0.00 0.00 2.05", "B 0.00 -1.35 0.49", "B -1.18 0.68 0.50", "B 1.18 0.68 0.50", "N -1.24 -2.13 0.26", "N 1.24 -2.13 0.27", "N -1.23 2.15 0.28", "N 1.23 2.15 0.28", "N -2.47 -0.01 0.27", "N 2.47 -0.01 0.27", "B 2.49 -1.43 0.22", "B 0.00 2.88 0.23", "B -2.49 -1.43 0.21"]}], "run_times": ["r²SCAN+rVV10 single point in our DFT code (50 atoms): 9 s on 4 vCPUs (AMD EPYC).", "r²SCAN+rVV10 rough relaxations of the search, up to eight in turn, in our DFT code, 12 runs (50 atoms): 31 to 2,152 s each on 4 vCPUs (AMD EPYC, Intel Xeon).", "relaxations with a learned potential, and not DFT (50 atoms): 5 s on one shared H100.", "relaxations with the learned potential PET-MAD, and not DFT (50 atoms): 132 s on 16 vCPUs (AMD EPYC).", "r²SCAN+rVV10 single point in our DFT code, 5 runs (162 atoms): 28 to 90 s each on 16 vCPUs (AMD EPYC, Intel Xeon).", "r²SCAN+rVV10 relaxation in our DFT code, 6 runs (162 atoms): 118 to 3,108 s each on 16 vCPUs (AMD EPYC, Intel Xeon).", "HSE06 single point in our DFT code (162 atoms): 16 s on one H200.", "HSE06 relaxation in our DFT code, 3 runs (162 atoms): 12 to 17 s each on one H200.", "HSE06 search for a lower electronic state in our DFT code, 3 runs (162 atoms): 28 to 33 s each on one H200.", "r²SCAN+rVV10 search for a lower electronic state in our DFT code, 3 runs (162 atoms): 171 to 360 s each on 16 vCPUs (AMD EPYC, Intel Xeon).", "screened hybrid single point in our DFT code (162 atoms): 33 s on one H200.", "screened hybrid single point with a search for a lower electronic state in our DFT code, 3 runs (162 atoms): 36 to 89 s each on one H200.", "rev-vdW-DF2 single point in our DFT code (162 atoms): 27 s on 16 vCPUs (AMD EPYC).", "rev-vdW-DF2 relaxation with a search for a lower electronic state in our DFT code, 3 runs (162 atoms): 62 to 127 s each on 16 vCPUs (AMD EPYC).", "r²SCAN+rVV10 spin–orbit single point in our DFT code (162 atoms): 14 s on one H200.", "r²SCAN+rVV10 spin–orbit single point with a search for a lower electronic state in our DFT code, 3 runs (162 atoms): 14 to 22 s each on one H200."]}